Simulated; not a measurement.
{"formula": "AuAl7", "space_group": "Fm-3m", "property": "electric field gradients and quadrupole couplings", "method": {"name": "r²SCAN", "program": "dft", "known_error": "In our tests on 74 crystals, 83 quadrupole couplings of various elements lay typically 10% from the measured ones, and within 25% four times in five, though small ones can be far off."}, "notes": ["The gradients are for atoms at rest. Vzz is the tensor's principal value of largest size. A coupling is the size of eQVzz/h, for the isotope's tabulated quadrupole moment Q (Stone, IAEA, INDC(NDS)-0833, 2021). A site's number counts its element's sites in the structure's order.", "Spin–orbit coupling is left out, which can move the gradients at and beside Au. In our tests it moved some heavy elements' by next to nothing, and Bi's in Bi₂Se₃ by over half."], "values": {"sites": {"Au": {"Vzz_1e21_V_per_m2": 0.0}, "Al1": {"Vzz_1e21_V_per_m2": 0.0}, "Al2": {"Vzz_1e21_V_per_m2": 0.79, "asymmetry": 0.6, "Vzz_axis": "along ⟨110⟩ (towards a neighbouring Au)", "isotope": "27Al", "quadrupole_coupling_size_MHz": 2.82, "highest_NQR_line_MHz": 0.796}}}, "structure": {"cell": {"a": 7.984}, "sites": [["Au", "4a", 0, 0, 0], ["Al", "4b", 0.5, 0.5, 0.5], ["Al", "24d", 0, 0.25, 0.25]], "relaxed_in": "r²SCAN", "starting_structure": "a calculated one from the Alexandria database"}, "ground_state": {"method": "r²SCAN", "program": "dft", "energy_above_hull_meV_per_atom": 110, "magnetic_order": "none"}, "notes_on_the_results": {"notes": ["By Löwdin's projections, Al2's p orbital along the axis of Vzz holds 0.76 electrons, and the two across it 0.69 each on average. These counts move charge from anions to cations, so they compare only between sites with like neighbours, and to about 0.03 electron. In our tests an imbalance of under 0.2 electron followed the gradient poorly."]}, "run_times": {"this_property": ["r²SCAN single point with electric field gradients, 2 runs (8 atoms): 7 s (11×11×11 k-mesh) and 11 s (15×15×15 k-mesh) on 4 vCPUs (AMD EPYC).", "r²SCAN single point (8 atoms, 9×9×9 k-mesh): 6 s on 4 vCPUs (AMD EPYC).", "Together these used 96 vCPU-seconds."]}}